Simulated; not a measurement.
{"film": "Cu", "face": "Cu(111)", "precursor": "Cu(P(CH3)3)(acac)", "co_reactants": ["SiH(CH3)3"], "abbreviations": {"Hacac": "acetylacetone (enol), C5H8O2", "acac": "acetylacetonate, C5H7O2"}, "about": "A calculated cycle of thermal atomic layer deposition (ALD), in growth on one face of the film itself, so it says nothing of nucleation on another material. Its values are calculated, and use a measurement only where they say so. The precursor and the process may never have been tried, and volatility wasn't calculated. * marks an adsorbed species, (g) a gas and (s) a solid. Formulas show which atoms are joined, and no multiple bonds.", "caveat": "In rev-vdW-DF2's tests of this slab with Cl, CO and an adatom, a finer k-mesh than the energies' moved an energy of adsorption by up to 0.02 eV (1.4%), a wider cell (where the site was the same) by 0.03 eV (2.2%), and more held layers by 0.04 eV (3.0%), where the percentages are of those energies' mean size.", "series": ["Thermal ALD on Cu(111) with SiH(CH3)3, in which the metal's precursor changes", "Thermal ALD on Cu(111) from Cu(P(CH3)3)(acac), in which the co-reactant changes", "Thermal ALD from Cu(P(CH3)3)(acac) and SiH(CH3)3, in which the film or its face changes"], "conditions": "Cu(P(CH3)3)(acac) at 10 Pa for 2 s, then SiH(CH3)3 at 100 Pa for 10 s, each followed by 5 s in vacuum.", "method": {"slab": "The slab was cut from the crystal at rev-vdW-DF2's lattice (a = 3.608 Å), and is 6.2 Å thick, with its lowest 50% of atoms held.", "dft": "Plane-wave PAW DFT in our DFT code. Each adsorbed fragment and each step was calculated alone on a slab about 11 to 14 Å wide. Learned potentials proposed poses and paths, and rev-vdW-DF2 gave the structures and the adsorbates' harmonic vibrations. r²SCAN+rVV10, optB88-vdW and RPBE are single points on those. optB88-vdW is close kin to rev-vdW-DF2, so their agreement shows little. RPBE has no dispersion, and can leave a molecule unbound on those structures, which acts as a false barrier to its landing, so its kinetics means little for bulky precursors.", "network": "The steps were listed by rule: the loss of each ligand, the scissions of small fragments, chosen transfers of H and of ligands, and the ways to volatile products. A step outside that list may be faster. A metal complex or silane that any of our cycles doses is taken only in the pose in which it lands, even where a step makes it on the face. Some have a form that is lower by 0.2 to about 2 eV, so such a step can be far too slow. A larger ligand breaks down only by the one or two routes that a rough search with the learned potential PET-MAD found easiest, and takes H in one order. That choice matters: for one Ru precursor, adding other cycles' carbon fragments cut the growth 7 to 600 times, and the precursor's own deposition thousands of times.", "rates": "Harmonic transition-state theory, on the adsorbates' own modes less a saddle's lowest, with those under 50 cm⁻¹ raised to that, and ideal gases with their full entropy. There's no tunnelling, and equivalent paths count once. Diffusion and a molecule's landing in its adsorbed state are assumed to have no barrier. An atom joins or leaves a solid, with no barrier, as a bare adatom. On a flat face a lone one usually lies well above the solid, so the last ligand may leave more easily at a real step or island. A metal atom can also do so with one of the face's O, as at a kink, and in a further run with one halogen. Either can give etching, which may or may not be real. Where DFT's layers of a compound film's own elements, or of Al or Zn, gather into islands, atoms also pass straight between those and the solids, which can speed etching as well as growth, though a step's values are a lone adatom's. Other atoms first have to leave theirs.", "simulation": "Our own mean-field rate equations, with 15 sites a nm² and nothing fitted to measurements, ran from the clean face for up to 100 cycles. Residues can go on building up for thousands, so even a growth that isn't marked as still changing may later fall, or stop. By-products never return, one with a metal, Si or B but no C or H leaves no faster than its vapour pressure in that functional allows (where it isn't also a reactant, and the calculated solids and 100 Pa of O2 can make it up; RPBE's is often many powers of ten above the others', and can give false etching), and the face keeps its structure. In a cycle, residues stay on top and block the face, and a solid that their chemical potentials favour is only noted. The precursor was also run by itself, on the steps that all its cycles on this face share, and once more with its metal's carbides, nitrides, oxides and phosphides free to grow and one atomic layer of the film within reach. Any carbon of its own can also become graphite, with no barrier, in a third such run, and in no other. In those three its own O, and its N except on a nitride, are crowded as its other fragments are. No other solid has a surface of its own, so the model can miss the growth of an oxide that ends a real window. The cycles ended sooner only where they repeated exactly, or were very slow to integrate. Any others are marked as still changing if their deposit varied by over 5% plus 0.005 atoms a nm² in the last 30, unless they swing. A swing's mean can depend on the time steps. Si or B that nothing takes up stays adsorbed, so its dose limits itself by assumption. Bare foreign adatoms that are under 1e-20 a site name no solid, unless the face also holds islands of them, or bare carbon chains.", "crowding": "A fragment's binding weakens as in DFT's layers of it, or of one with the same two or more atoms other than H, and steeply beyond the densest, which a small cell can make too sharp for a large ligand. Any other, and NH3, is raised by the layer's spreading pressure times its van der Waals footprint, and if it's volatile by at most its binding. Any attraction in DFT's layers is left out, unless single atoms gather into islands. A gas with a calculated vapour pressure counts as volatile above 1e-4 Pa, a sharp switch that can itself start or stop the growth. Only this cycle's own layers lend their curves, so another cycle on this face may crowd the same fragment differently. A molecule that may lie on top of the layer takes almost no room, so one that evaporates slowly can pile up past a layer. A metal complex's saddle is raised as its reactants are, and any other by the mean of its two sides. There are no hydrogen bonds between unlike species, so NH3 and H2O are hindered too much. In 5678 of our rev-vdW-DF2 calculations of a fragment or a saddle in a layer of another, made after this rule was chosen, the mean rise was 0.52 eV, and 0.80 eV by this rule, whose mean error was 0.50 eV (77% of the rises' mean size). 40% of those layers were of O, CO, Cl or F, and 75% on pure metals. A full layer can jam, since a step's products need their whole size in it, which can give a false lack of growth. Growth can be very sensitive to those sizes: making one residue 7% smaller cut one cycle's a hundredfold, and giving fragments that differ only in H their own sizes, in place of one, moved some onsets by over 200 K, in several functionals alike. The model also assumes that H crowds only H, that bare metal atoms crowd only each other, that a co-reactant's own O, N, halogen, Si, B, Al or Zn species crowd only each other (but for O beside a halide or oxide precursor), and that all the rest crowd each other. In DFT's layers those groups do crowd each other. The assumption stands in for a real layer's defects and for reactions on top of it, so the groups' amounts can add up to more than a real face holds. One further run has a single group. Where a layer was calculated in two cells, and its lone fragment binds more strongly in the wider one than in the narrower, that gain is left out, as is any smaller repulsion."}, "checks_against_measurements": ["This model missed our pass mark against published processes (70% of each outcome right, and temperatures within 50 K, better than guessing their median and 75% in order). So did an earlier version, whose cases guided its changes. It ran at its own doses, on flat faces, and is fitted to no case, but wasn't built blind to any. Growth counted, self-limited or not, at any temperature that the paper tried, unless one foreign solid stayed favoured. The figures are rev-vdW-DF2's. Its new cases are too few for a pass. Of 6 processes that grew the metal, it grew it in 3, but all of those are just old cases with one more dose. In 6 that grew an oxide or a nitride, it grew no metal, but nothing else either. For 7 precursors, its temperatures of decomposition were a mean 219 K from the published ones (42% of the absolute temperature; +162 K with its sign), or 120 K (23%; +40 K) if their carbon can become graphite, against 85 K for guessing their median. Many of the published ones are only upper bounds, and one is disputed. On the old cases, which are no test of the changes, it grew the metal in 19 of the 24 that did (RPBE in 4, and rev-vdW-DF2 in 2 if every adsorbate crowds every other), and wrongly in 3 of the 11 that didn't. It was off by 78 K (16%; +58 K) in 18 lowest reported temperatures of growth, against 47 K for guessing, and by 267 K (50%; +255 K) in 8 of decomposition, or 126 K (24%; +37 K) with graphite, against 86 K. Temperatures outside 50 to 650 °C count as those ends, and without graphite 9 of the 15 precursors didn't decompose below 650 °C. Most of the processes that grew the metal burn the ligands of Ru, Rh or Ir, and none confirms the model's growth from a chloride, or of a silicide or an aluminide.", "The model also missed our pass mark on published processes for Co, Cu, Ni, Pt, W and four nitrides, with no silicide or aluminide among them. They were listed beforehand, but the model was then changed after runs on closely related cycles, and a few weren't calculated. In rev-vdW-DF2 it grew the metal in 13 of 15 that did (7 if every adsorbate crowds every other, and 4 in RPBE), though two of those were only a Cu precursor's own decomposition. The count stayed at 13 until more of nitrogen's steps were added, which made it 14, but that came after these results had been seen, so the gain is no test. It grew the metal in just 2 of 12 more that had been set aside as poorer tests. It grew a conducting nitride in 2 of 10 that did, and only from 450 °C. Of 28 that gave an oxide, another nitride or nothing, it wrongly grew the conductor in 11 (4 with that crowding), and nothing in 14. With O₂ or O₃ as the only co-reactant, all 12 processes of Co, Cu, Ni and W really gave oxides, but it gave the metal in 7. It was off by a mean 122 K (23% of the absolute temperature; +89 K with its sign) in 11 lowest reported temperatures of growth, most of all on the nitrides, against 79 K for guessing their median. In 11 temperatures of decomposition, many only bounds and none on Cu or Ni, it was off by 264 K (51%; +264 K), or 135 K (26%; +84 K) with graphite, against 66 K. Those figures count as 650 °C the 2 that didn't grow below that, and the 7 that didn't decompose (1 with graphite).", "Against the tabulated enthalpies of 26 whole reactions of 12 precursors (halides, carbonyls and RuO₄), for each molecule of precursor, the mean absolute error was 1.57 eV (47% of the mean size) in rev-vdW-DF2, 1.59 (47%) in r²SCAN+rVV10, 1.94 (57%) in optB88-vdW and 1.76 (52%) in RPBE. Every one was too far uphill in every method, so the methods' spread doesn't show this error. VASP repeated three of them in all but RPBE, and was a further 0.05 to 0.36 eV uphill (2% to 13% of the error). In rev-vdW-DF2, 93 differences between them of over 0.3 eV (5.1 on average) were 15% off, and 95% had the right sign. So rev-vdW-DF2 missed our pass mark (0.5 eV and 15%). For 3 that burn two precursors' ligands, the mean absolute error was 5.53 eV (8.9% of the mean size) in rev-vdW-DF2, 4.46 (7.1%) in r²SCAN+rVV10, 5.67 (9.1%) in optB88-vdW and 4.88 (7.8%) in RPBE. So rev-vdW-DF2 missed our pass mark (the same).", "Against 15 barriers of small molecules on Ru, Rh, Ir and NiAl, derived from measurements (three are those of functionals that match molecular beams, one of them RPBE), the mean absolute error was 0.41 eV (46% of the mean size) in rev-vdW-DF2, 0.50 (55%) in r²SCAN+rVV10, 0.35 (39%) in optB88-vdW and 0.16 (18%) in RPBE. On average rev-vdW-DF2 put the 7 from the gas 0.56 eV (77%) too low, the 5 splittings on the surface 0.29 eV (31%) too low and the 3 recombinations 0.28 eV (22%) too high. In rev-vdW-DF2, 29 differences between them of over 0.2 eV (0.87 on average) were 58% off, and 86% had the right sign. So rev-vdW-DF2 missed our pass mark (0.2 eV and 25%, with differences under 50% off and 85% right in sign). RPBE met it. Trends between faces are barely tested. No measured case had a halogen, a precursor or a large ligand, or was on Mo or a silicide.", "Against 9 binding energies of H, O and small molecules on Ru, Rh and Ir, derived from measurements, the mean absolute error was 0.33 eV (29% of the mean size) in rev-vdW-DF2, 0.49 (43%) in r²SCAN+rVV10, 0.33 (29%) in optB88-vdW and 0.29 (25%) in RPBE. In rev-vdW-DF2, all of them were too strong. RPBE's error is mostly that of NH₃ and two alkanes, which it binds too weakly or not at all. In rev-vdW-DF2, 7 differences between them of over 0.2 eV (0.61 on average) were 25% off, and 100% had the right sign. So rev-vdW-DF2 missed our pass mark (0.2 eV and 25%, with differences under 50% off and 85% right in sign). Trends between faces are barely tested. No measured case had a halogen, a precursor or a large ligand, or was on Mo or a compound."], "this_network": {"fragments": 83, "steps": {"with a saddle": 113, "with no saddle on their lowest proposed path": 1, "with an estimated top": 6}, "layers": 16}, "how_steps_are_given": "Each functional's list is the reaction energy and the barrier (electronic, in eV), and log10 of the rate constant per second at 200, 300 and 400 °C. All are for the bare face, and count from reactants that lie apart, so crowding changes them. A rate is the constant times each reactant's coverage, and a landing's is for one site at its dose's pressure. The bonds and the prefactor are rev-vdW-DF2's, and the prefactor goes with the electronic barrier at 300 °C. The lists of fastest steps rank only scissions, chosen transfers and desorption, and not additions or most other reverse steps, which may be faster.", "cycle": {"simulation": "rev-vdW-DF2's at 225 °C", "outcome": "self-limited growth, with solid SiO2 favoured", "its last cycle's balance for each Cu atom, to two figures, without traces but with side reactions, which an endless supply of gas can make huge": "1.9 Cu(P(CH3)3)(acac)(g) → Cu(s) + 0.9 Cu(acac)2(g) + 1.9 P(CH3)3(g) + 0.051 CH3C(CH2)OH(g) + 0.056 CH2CO(g)", "route": "One closed route along that cycle's net flows, for one unit of Cu. Others run beside it, so its net reaction needn't be the balance. On balance this route takes up no SiH(CH3)3.", "net": {"reaction": "2 Cu(P(CH3)3)(acac)(g) → Cu(s) + Cu(acac)2(g) + 2 P(CH3)3(g)", "electronic energy, and free energy at 200, 300 and 400 °C with each gas at 1 bar, in eV": {"rev-vdW-DF2": [0.54, -0.07, -0.18, -0.28], "r²SCAN+rVV10": [0.28, -0.33, -0.44, -0.55], "optB88-vdW": [0.55, -0.06, -0.17, -0.28], "RPBE": [0.63, 0.02, -0.09, -0.19]}, "agreement": "The functionals agree on the sign at 300 °C, where they differ by up to 0.35 eV, or 159% of its mean size.", "by_other_methods": {"about": "Enthalpy at 298 K, partly from measurement. The gases and the solid's free atoms are in each method, in Gaussians, with rev-vdW-DF2's vibrations. The atoms condense by their elements' measured enthalpies of sublimation (CRC Handbook, 2000), and a compound forms from its elements in rev-vdW-DF2. It has no spin–orbit coupling, whose lowering of a heavy atom would put deposition further downhill. No rate or simulation uses it. Against the tabulated enthalpies of 12 reductions of gaseous halides and oxides by H₂, the mean absolute error was 0.46 eV (20% of the mean size) in ωB97M-V, 0.55 (23%) in ωB97M(2) and 0.35 (15%) in CCSD(T). So ωB97M-V missed our pass mark (0.5 eV and 15%). On the 26 reactions by which the slabs' methods were checked, the mean absolute error was 0.72 eV (21% of the mean size) in ωB97M-V, 0.85 (25%) in ωB97M(2) and 0.32 (9.4%) in CCSD(T). On the 3 that burn ligands, the mean absolute error was 1.68 eV (2.7% of the mean size) in ωB97M-V, 1.68 (2.7%) in ωB97M(2) and 0.32 (2.1%) in CCSD(T) (on the 1 that gave a value). No scored case had Rh or Ir.", "enthalpy_at_25_°C_eV": {"ωB97M-V": 0.35, "ωB97M(2)": 1.18}}}, "doses": [{"dose": "Cu(P(CH3)3)(acac)", "sum": "2 Cu(P(CH3)3)(acac)(g) → Cu(s) + Cu(acac)2(g) + 2 P(CH3)3(g)", "steps": [{"step": "Cu(P(CH3)3)(acac)(g) → Cu(P(CH3)3)(acac)*", "times": "2", "rev-vdW-DF2": [-1.8, 0.0, 3.7, 3.7, 3.6], "r²SCAN+rVV10": [-2.34, 0.0, 3.7, 3.7, 3.6], "optB88-vdW": [-2.01, 0.0, 3.7, 3.7, 3.6], "RPBE": [0.26, 0.26, -4.7, -4.1, -3.6]}, {"step": "Cu(P(CH3)3)(acac)* → Cu(acac)* + P(CH3)3*", "times": "2", "rev-vdW-DF2": [-0.07, 0.37, 8.0, 8.7, 9.2], "r²SCAN+rVV10": [-0.1, 0.32, 8.6, 9.2, 9.6], "optB88-vdW": [0.0, 0.39, 7.8, 8.6, 9.1], "RPBE": [-0.36, 0.61, 5.4, 6.6, 7.4], "bonds_at_the_saddle": "Cu–P 2.53 Å", "log10_prefactor": 12.0}, {"step": "Cu(acac)* → Cu* + acac*", "rev-vdW-DF2": [0.57, 0.67, 5.7, 7.0, 7.8], "r²SCAN+rVV10": [0.52, 0.65, 5.9, 7.1, 7.9], "optB88-vdW": [0.53, 0.62, 6.3, 7.4, 8.2], "RPBE": [0.96, 1.08, 1.3, 3.3, 4.7], "bonds_at_the_saddle": "Cu–O 2.54 Å", "log10_prefactor": 12.8}, {"step": "Cu(acac)* + acac* → Cu(acac)2*", "rev-vdW-DF2": [0.04, 0.14, 10.9, 11.1, 11.3], "r²SCAN+rVV10": [0.05, 0.14, 10.8, 11.1, 11.3], "optB88-vdW": [-0.02, 0.09, 11.4, 11.6, 11.7], "RPBE": [0.54, 0.54, 7.2, 8.2, 9.0], "bonds_at_the_saddle": "Cu–O 2.41 Å", "log10_prefactor": 12.4}, {"step": "Cu(acac)2* → Cu(acac)2(g)", "rev-vdW-DF2": [1.55, 1.55, 1.6, 4.4, 6.4], "r²SCAN+rVV10": [2.0, 2.0, -3.2, 0.4, 2.9], "optB88-vdW": [1.8, 1.8, -1.0, 2.2, 4.5], "RPBE": [-0.94, 0.0, 13.0, 13.1, 13.1], "log10_prefactor": 18.0}, {"step": "P(CH3)3* → P(CH3)3(g)", "times": "2", "rev-vdW-DF2": [1.46, 1.46, 1.7, 4.2, 6.0], "r²SCAN+rVV10": [1.77, 1.77, -1.5, 1.5, 3.7], "optB88-vdW": [1.51, 1.51, 1.2, 3.8, 5.6], "RPBE": [0.48, 0.48, 12.2, 12.8, 13.1], "log10_prefactor": 17.1}, {"step": "Cu* → Cu(s)", "reaction_energy_eV": {"rev-vdW-DF2": -0.81, "r²SCAN+rVV10": -0.97, "optB88-vdW": -0.76, "RPBE": -0.7}}]}]}, "competing_reactions": {"fastest_steps_of_each_reactant_and_ligand": {"Cu(P(CH3)3)(acac)*": [{"step": "Cu(P(CH3)3)(acac)* → Cu(P(CH3)3)* + acac*", "rev-vdW-DF2": [0.33, 0.37, 9.1, 9.7, 10.2], "r²SCAN+rVV10": [0.28, 0.33, 9.5, 10.1, 10.5], "optB88-vdW": [0.36, 0.37, 9.0, 9.7, 10.2], "RPBE": [0.06, 0.37, 9.0, 9.7, 10.2], "bonds_at_the_saddle": "Cu–O 2.34 Å", "log10_prefactor": 13.0}, {"step": "Cu(P(CH3)3)(acac)* → Cu(acac)* + P(CH3)3*", "values": "as above"}, {"step": "Cu(P(CH3)3)(acac)* + H* → Cu(P(CH3)3)* + Hacac*", "note": "Its top isn't a converged saddle, but is held where a learned potential's was.", "rev-vdW-DF2": [0.24, 0.9, 4.6, 6.2, 7.4], "r²SCAN+rVV10": [0.56, 1.08, 2.7, 4.6, 6.0], "optB88-vdW": [0.27, 0.95, 4.1, 5.8, 7.0], "RPBE": [-0.36, 0.87, 4.9, 6.5, 7.6], "log10_prefactor": 14.2}, {"step": "Cu(P(CH3)3)(acac)* → Cu(P(CH3)3)(acac)(g)", "rev-vdW-DF2": [1.8, 1.8, -0.5, 2.7, 4.9], "r²SCAN+rVV10": [2.34, 2.34, -6.2, -2.0, 1.0], "optB88-vdW": [2.01, 2.01, -2.7, 0.9, 3.4], "RPBE": [-0.26, 0.0, 13.0, 13.1, 13.1], "log10_prefactor": 18.6}], "SiH(CH3)3*": [{"step": "SiH(CH3)3* → SiH(CH3)3(g)", "rev-vdW-DF2": [0.54, 0.54, 10.0, 10.9, 11.4], "r²SCAN+rVV10": [0.7, 0.7, 8.4, 9.5, 10.3], "optB88-vdW": [0.63, 0.63, 9.1, 10.1, 10.8], "RPBE": [-0.19, 0.0, 13.0, 13.1, 13.1], "log10_prefactor": 15.6}, {"step": "SiH(CH3)3* → Si(CH3)3* + H*", "rev-vdW-DF2": [-0.15, 0.28, 9.6, 10.0, 10.2], "r²SCAN+rVV10": [-0.37, 0.18, 10.6, 10.8, 11.0], "optB88-vdW": [-0.05, 0.35, 8.7, 9.3, 9.7], "RPBE": [0.16, 0.52, 6.9, 7.8, 8.4], "bonds_at_the_saddle": "Si–H 1.89 Å", "log10_prefactor": 12.4}, {"step": "SiH(CH3)3* → SiH(CH3)2* + CH3*", "note": "Its top isn't a converged saddle, but is held where a learned potential's was.", "rev-vdW-DF2": [0.53, 1.16, -0.5, 1.5, 3.0], "r²SCAN+rVV10": [0.23, 0.94, 1.7, 3.4, 4.6], "optB88-vdW": [0.69, 1.3, -2.0, 0.3, 1.9], "RPBE": [0.96, 1.68, -6.1, -3.1, -0.9], "log10_prefactor": 11.7}], "acac*": [{"step": "acac* → CH3C(O)CHC(CH2)O* + H*", "rev-vdW-DF2": [0.44, 1.16, 1.4, 3.2, 4.5], "r²SCAN+rVV10": [0.18, 1.05, 2.5, 4.1, 5.3], "optB88-vdW": [0.57, 1.29, -0.1, 2.0, 3.5], "RPBE": [0.95, 1.57, -3.0, -0.4, 1.4], "bonds_at_the_saddle": "C–H 1.68 Å", "log10_prefactor": 13.4}, {"step": "acac* → CH3C(CH)O* + CH3CO*", "rev-vdW-DF2": [1.1, 1.28, -0.8, 1.4, 3.1], "r²SCAN+rVV10": [1.03, 1.26, -0.6, 1.6, 3.2], "optB88-vdW": [1.2, 1.38, -1.9, 0.6, 2.3], "RPBE": [1.09, 1.5, -3.2, -0.5, 1.4], "bonds_at_the_saddle": "C–C 2.19 Å", "log10_prefactor": 12.7}], "P(CH3)3*": [{"step": "P(CH3)3* → P(CH3)3(g)", "values": "as above"}, {"step": "P(CH3)3* → P(CH3)2* + CH3*", "rev-vdW-DF2": [0.85, 1.66, -4.4, -1.4, 0.7], "r²SCAN+rVV10": [0.63, 1.66, -4.4, -1.4, 0.8], "optB88-vdW": [0.95, 1.71, -4.9, -1.8, 0.4], "RPBE": [1.01, 1.84, -6.2, -2.9, -0.5], "bonds_at_the_saddle": "C–P 2.58 Å", "log10_prefactor": 13.3}]}, "the_precursor_alone": {"about": "One dose and purge of the precursor on the clean face at 400 °C, in rev-vdW-DF2's simulation.", "gases_given_off_less_taken_up_per_nm2": {"Cu(P(CH3)3)(acac)(g)": -88, "P(CH3)3(g)": 88, "Cu(acac)2(g)": 38, "CH2CO(g)": 6.7, "Hacac(g)": 5.1, "H2O(g)": 2.6, "CH3CCH(g)": 2.4}, "left_on_each_nm2": {"CH3C(C)O*": 2.9, "CH2CC*": 1.2, "O*": 1.1, "CH3CC*": 0.084, "CH3C(CH)O*": 0.054}, "one_of_its_routes": "Cu(P(CH3)3)(acac)(g) → 1/2 Cu(s) + 1/2 Cu(acac)2(g) + P(CH3)3(g)", "steps": [{"step": "Cu(P(CH3)3)(acac)(g) → Cu(P(CH3)3)(acac)*", "values": "as above"}, {"step": "Cu(P(CH3)3)(acac)* → Cu(acac)* + P(CH3)3*", "values": "as above"}, {"step": "Cu(acac)* → Cu* + acac*", "times": "1/2", "values": "as above"}, {"step": "Cu(acac)* + acac* → Cu(acac)2*", "times": "1/2", "values": "as above"}, {"step": "Cu(acac)2* → Cu(acac)2(g)", "times": "1/2", "values": "as above"}, {"step": "P(CH3)3* → P(CH3)3(g)", "values": "as above"}, {"step": "Cu* → Cu(s)", "times": "1/2", "values": "as above"}]}, "by_thermodynamics": {"about": "Each reactant's most favourable overall reaction by itself or with the film, whatever its rate, among the calculated solids and this network's gases, by rev-vdW-DF2's free energy at 300 °C.", "Cu(P(CH3)3)(acac)": {"reaction": "2 Cu(s) + Cu(P(CH3)3)(acac)(g) → Cu3P(s) + 3 C(s) + CO2(g) + 4 CH4(g)", "electronic energy, and free energy at 200, 300 and 400 °C with each gas at 1 bar, in eV": {"rev-vdW-DF2": [-2.34, -4.97, -5.47, -5.94], "r²SCAN+rVV10": [-2.42, -5.05, -5.55, -6.03], "optB88-vdW": [-2.23, -4.86, -5.36, -5.83], "RPBE": [-2.19, -4.82, -5.31, -5.79]}, "agreement": "The functionals agree on the sign at 300 °C, where they differ by up to 0.24 eV, or 4% of its mean size."}, "SiH(CH3)3": {"reaction": "SiH(CH3)3(g) → SiC(s) + H2(g) + 2 CH4(g)", "electronic energy, and free energy at 200, 300 and 400 °C with each gas at 1 bar, in eV": {"rev-vdW-DF2": [-0.45, -1.55, -1.74, -1.93], "r²SCAN+rVV10": [-0.39, -1.49, -1.69, -1.88], "optB88-vdW": [-0.4, -1.51, -1.7, -1.89], "RPBE": [-0.05, -1.16, -1.35, -1.54]}, "agreement": "The functionals agree on the sign at 300 °C, where they differ by up to 0.39 eV, or 24% of its mean size."}}, "decomposition_in_the_gas": {"method": "Single points in Gaussian bases in our DFT code, on PBE0-D3(BJ) structures, for the single steps that a search with the learned potential OrbMol-v2 found likeliest. Saddles have transition-state theory's rates, and bonds that break without one a ceiling, from rejoining at every collision. The rates are for 10 Pa of the vapour in 100 Pa of N2, and are forward ones alone, so less is lost where the products rejoin. Surfaces, chains and routes of several steps aren't counted, and can be far faster. Against 5 measured rates of silanes' and aluminium alkyls' eliminations at high pressure, the rates were off by a mean factor of 18.1 in ωB97M-V, 19.8 in PBE0-D3(BJ) and 86.0 in r²SCAN-D4. As free-energy barriers, in ωB97M-V, 8 differences between them of over 0.2 eV (0.68 on average) were 29% off, and 100% had the right sign. So ωB97M-V missed our pass mark (tenfold, with differences under 50% off and 85% right in sign). No transition metal's rate was checked, nor the slowing at low pressure. These rates aren't in the simulation.", "Cu(P(CH3)3)(acac)": {"fastest_at_400_°C": "Cu(P(CH3)3)(acac) → Cu(acac) + P(CH3)3", "log10 of a ceiling on the calculated channels' forward rate per second at 200, 300 and 400 °C": {"ωB97M-V": [-0.7, 2.6, 4.8], "PBE0-D3(BJ)": [-2.0, 1.4, 3.9], "r²SCAN-D4": [-4.5, -0.6, 2.1], "ωB97M(2)": [-3.0, 0.6, 3.1], "CCSD(T)": [-1.6, 1.8, 4.1]}}, "SiH(CH3)3": {"fastest_at_400_°C": "SiH(CH3)3 → Si(CH3)2 + CH4", "log10 of the calculated channels' forward rate per second at 200, 300 and 400 °C": {"ωB97M-V": [-21.5, -15.3, -10.8], "PBE0-D3(BJ)": [-20.0, -14.0, -9.5], "r²SCAN-D4": [-19.3, -13.0, -8.4], "ωB97M(2)": [-22.0, -15.7, -11.0], "CCSD(T)": [-21.1, -14.9, -10.3]}}}}, "simulated_growth": {"about": "Simulated every 25 °C. Growth is the metal's atoms a nm² in the last cycle, and counts from 0.15. It's unlimited, as in chemical vapour deposition, if it's over 30 or if a dose of the precursor by itself still deposits over a quarter as much after 200 to 1,900 s of it, on the shared steps, which lack any traps or routes that this cycle's add. That deposit may then still be changing, by tenfold or more. What one reactant deposits otherwise is named at about that share, and etching is a net loss of the metal. Such rates assume an endless supply of gas. Self-limited growth needn't be saturated, since the cycle may clear the residues that stop a reactant by itself. A window is where growth is self-limited, the metal's share of the deposit is within 9 at.% of the film's, the precursor doesn't go on depositing with its residues, and no foreign solid is named. One is named only if it's favoured at the end of every dose (in unlimited growth, of the precursor's), among the elements and the incomplete set of compounds, nearly all binary, that were calculated. The face also has to hold over one atom a nm² of each of its foreign elements, even if only in whole ligands, so a solid may be favoured within a window too. Of several, the one that gains most for each of its atoms is named, though another may be more stable. All four functionals put every checked deposition from a halide, a carbonyl or RuO4 too far uphill, by about half of its enthalpy's mean size, so a lack of growth, or etching, may be false even where they agree.", "doubt": "The precursor's carbon has no sink in the model's main runs, so any that stays shuts the face, and limits the growth by assumption. A lack of deposition by the precursor alone, or a window's upper end, is therefore no sign that it's stable. In the other limit, if its carbon can also become graphite with no barrier, which may be too easy, the precursor alone first goes on depositing at 50 °C in rev-vdW-DF2. Only bare C atoms and chains become graphite, so any other fragments can jam the face, and delay that by over 100 K. Growth counts as self-limited at 200 to 225 °C in rev-vdW-DF2; 200 to 225 °C in r²SCAN+rVV10; 250 to 275 and 325 °C in optB88-vdW, though it's unlimited at a lower temperature. Only thresholds tell the two apart, so it may still rise in step with the dose. Whether rev-vdW-DF2 has a window rests on which adsorbates are assumed to crowd each other.", "rev-vdW-DF2": {"°C": [100, 150, 200, 250, 300, 350, 400], "Cu in a cycle": [21000, 27, 1.2, 0.04, 0.013, 0, 0], "Cu from the precursor alone, with no sink for its carbon": [19000, 2100, 0.0054, 0, 0.014, 0.017, 0], "Cu from the precursor alone, if its residues can form solids, and its carbon graphite, with no barrier": [19000, 2100, 0.0055, 0, 0.014, 0.017, 0], "still_changing_in_the_last_cycle": "125 to 275, 325, 450 to 500, 550 and 600 to 625 °C", "earlier_cycles_that_did_grow_where_the_last_doesn't,_if_ten_or_more": {"250 °C": 70, "275 °C": 26, "300 °C": 10, "325 °C": 11, "350 °C": 15}, "where_the_layer_swings_from_cycle_to_cycle_so_that_the_last_ones'_mean_is_given": "525 °C", "C left in broken ligands by its first dose": [0.78, 3.4, 10, 17, 17, 14, 13]}, "r²SCAN+rVV10": {"°C": [100, 150, 200, 250, 300, 350, 400], "Cu in a cycle": [140, 220, 0.57, 0.0095, 0, 0, 0], "Cu from the precursor alone, with no sink for its carbon": [2600, 13000, 0, 0, 0, 0.0063, 0.011], "Cu from the precursor alone, if its residues can form solids, and its carbon graphite, with no barrier": [2600, 13000, 0, 0, 0, 0.01, 0.021], "still_changing_in_the_last_cycle": "50 to 250, 450 to 550 and 625 to 650 °C", "earlier_cycles_that_did_grow_where_the_last_doesn't,_if_ten_or_more": {"250 °C": 47}, "C left in broken ligands by its first dose": [4.6, 7.6, 13, 12, 17, 17, 16]}, "optB88-vdW": {"°C": [100, 150, 200, 250, 300, 350, 400], "Cu in a cycle": [58000, 76000, 8100, 29, 0, 0.035, 0], "Cu from the precursor alone, with no sink for its carbon": [56000, 74000, 0.02, 0.01, 0.029, 0.029, 0], "the same if its residues can form solids": [56000, 74000, 0.025, 0.017, 0.029, 0.062, 0.11], "Cu from the precursor alone, if its residues can form solids, and its carbon graphite, with no barrier": [56000, 74000, 0.025, 0.017, 0.029, 0.062, 0.12], "still_changing_in_the_last_cycle": "175, 225 to 275, 325 to 350 and 450 to 525 °C", "earlier_cycles_that_did_grow_where_the_last_doesn't,_if_ten_or_more": {"300 °C": 23, "350 °C": 40, "375 °C": 15}, "C left in broken ligands by its first dose": [0.081, 0.45, 4.9, 16, 17, 15, 12]}, "RPBE": {"°C": [100, 150, 200, 250, 300, 350, 400], "Cu in a cycle": [0, 0, 0, 0, 0, 0, 0], "Cu from the precursor alone, with no sink for its carbon": [0, 0, 0, 0, 0, 0, 0], "Cu from the precursor alone, if its residues can form solids, and its carbon graphite, with no barrier": [0, 0, 0, 0, 0, 0, 0], "C left in broken ligands by its first dose": [0, 0, 0, 0, 0, 0, 0], "at_400_°C_where_the_cycles_give_no_growth": {"left_on_each_nm2": {"Si*": 0.52}, "most_limiting_step": "Cu(P(CH3)3)(acac)* → Cu(P(CH3)3)* + acac*, in the dose and purge of Cu(P(CH3)3)(acac). Its barrier on the bare face is 0.37 eV. Made ten times faster both ways, it raises the growth a few cycles later from 5.8e-06 to 4.7e-05, the most of 27 tried that pile up no residue. Over the last 20 of 200 more cycles the mean growth is 4.7e-05 with that haste, and 5.8e-06 without."}}, "rev-vdW-DF2, if every adsorbate crowds every other": {"50 to 100 °C": "unlimited growth", "125 °C": "unlimited growth, with solid SiO2 favoured", "150 °C": "unlimited growth, with solid C favoured", "175 °C": "self-limited growth", "200 to 225 °C": "no growth of Cu", "250 to 300 °C": "no growth of Cu, with solid C favoured", "325 to 350 °C": "no growth of Cu, with solid SiO2 favoured", "375 to 400 °C": "no growth of Cu, with solid Cu15Si4 favoured", "425 °C": "no growth of Cu, with solid Si favoured", "450 °C": "no growth of Cu, with solid Cu15Si4 favoured", "475 to 500 °C": "no growth of Cu, with solid C favoured", "525 °C": "no growth of Cu, with solid Cu15Si4 favoured", "550 to 650 °C": "no growth of Cu, with solid Si favoured"}}, "one_simulated_cycle": {"about": "Cycle 100 of rev-vdW-DF2's simulation at 225 °C, on each nm². Only the largest amounts are given.", "doses": [{"dose": "Cu(P(CH3)3)(acac)", "gases_given_off_less_taken_up": {"Cu(P(CH3)3)(acac)(g)": -0.53, "P(CH3)3(g)": 0.53, "Cu(acac)2(g)": 0.25, "CH2CO(g)": 0.015, "CH3(g)": 0.0082, "SiH(CH3)3(g)": 0.0073}, "left_after_its_purge": {"CH3C(C)O*": 5.9, "Si(CH3)2(OC(CH3)(CHC(CH3)(O)))*": 1.1, "CH3C(CH)O*": 0.069}}, {"dose": "SiH(CH3)3", "gases_given_off_less_taken_up": {"SiH(CH3)3(g)": -0.019, "CH3C(CH2)OH(g)": 0.014}, "left_after_its_purge": {"CH3C(C)O*": 5.9, "Si(CH3)2(OC(CH3)(CHC(CH3)(O)))*": 1.1}}], "atoms_still_piling_up_in_each_cycle": {"H": 0.14, "C": 0.077, "O": 0.023, "Si": 0.01}}, "simulated_window_up_to_400_°C": {"rev-vdW-DF2": "none", "r²SCAN+rVV10": "225 °C", "optB88-vdW": "250 to 275 °C", "RPBE": "none", "agreement": "The functionals disagree on whether there is one.", "rev-vdW-DF2, if every adsorbate crowds every other": "175 °C", "what the precursor's own deposition leaves of each window if its carbon can also become graphite with no barrier": {"r²SCAN+rVV10": "225 °C", "optB88-vdW": "250 to 275 °C"}, "self-limited growth, without the window's other conditions": {"rev-vdW-DF2": "200 to 225 °C", "r²SCAN+rVV10": "200 to 225 °C", "optB88-vdW": "250 to 275 and 325 °C", "RPBE": "none"}}}